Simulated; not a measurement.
{"formula": "Pr3IrO7", "space_group": "Cmcm", "property": "effective masses", "method": {"name": "r²SCAN without spin–orbit coupling or phonons, as the bare bands' conductivity masses, averaged over each edge's carriers at 300 K", "program": "Our DFT code and BoltzTraP2 26.3.1", "known_error": "We have no test on magnets or on bands as narrow as its electrons' and holes', whose masses depend strongly on the functional, and whose real carriers often hop as small polarons."}, "notes": ["A carrier's mass is the harmonic mean over directions.", "The distance to the next band is the least at one k-point, among the states within 0.1 eV of the edge.", "The masses are averaged over magnetic domains.", "Spin–orbit coupling on its heavy atoms can change the masses markedly.", "Real 4f levels, which are left out, can lie within the gap, and then take the place of a band edge.", "The moments are held in their order, which a real crystal may have lost at 300 K. Another order, even of nearly the same energy, can halve or double a heavy mass.", "The remaining notes are on the crystal's structure and ground state.", "A real form can lie above another if it is made at high pressure or temperature. DFT can also misrank two forms, as r²SCAN puts rutile above anatase, and hcp Co above bcc.", "Pr is calculated as trivalent, with its 4f electrons held in the core, so their moment and levels are left out. Its PAW file is pslibrary's, regenerated with an added f projector that was set by agreement with VASP.", "Pr's filled 4f level can really lie above the anions' bands, and narrow the gap greatly.", "The ground state's values with spin–orbit coupling are our DFT code's without it, plus the changes that VASP finds in r²SCAN, since our DFT code can't add it with our PAW files that hold 4f electrons in the core.", "The magnetic orders were compared without spin–orbit coupling, which is strong on Ir, and can change which is lowest.", "r²SCAN can choose the wrong magnetic order, or give one to a crystal that really has none."], "caution": "Some of these results are doubtful; see the notes after them.", "structure": {"cell": {"a": 11.129, "b": 7.445, "c": 7.567}, "sites": [["Pr", "4a", 0, 0, 0], ["Pr", "8g", 0.2204, 0.3112, 0.25], ["Ir", "4b", 0, 0.5, 0], ["O", "4c", 0, 0.4098, 0.25], ["O", "8g", 0.131, 0.0278, 0.25], ["O", "16h", 0.1254, 0.3184, 0.541]], "relaxed_in": "r²SCAN", "starting_structure": "a calculated one from the Materials Project"}, "values": {"electron_mass_mₑ": 3.5, "electron_masses_by_direction_mₑ": {"along c": 1.5, "along a": 7.3, "along b": 15}, "electron_density_of_states_mass_mₑ": 6.2, "effective_density_of_conduction_states_at_300_K_per_cm3": 3.9e+20, "distance_to_the_next_conduction_band_of_its_spin_eV": 0.0, "hole_mass_mₑ": 5.2, "hole_masses_by_direction_mₑ": {"along c": 3.0, "along a": 6.9, "along b": 10}, "hole_density_of_states_mass_mₑ": 6.8, "effective_density_of_valence_states_at_300_K_per_cm3": 4.5e+20, "distance_to_the_next_valence_band_of_its_spin_eV": 0.0}, "ground_state": {"method": "r²SCAN", "program": "our DFT code", "energy_above_hull_meV_per_atom": 6, "magnetic_order_without_4f_moments": "antiferromagnetic"}, "notes_on_the_results": {"notes": ["The gap of these bands, 0.24 eV, is well under HSE06's, 1.37, but HSE06 can overstate the gaps of such compounds, so either may be the nearer.", "The real crystal may be a metal, without these band edges.", "The magnetic cell is twice as large as the crystal's primitive cell. That folds the bands, so the next band can be the same one, brought from another wavevector.", "The remaining notes are on the crystal's structure and ground state.", "The crystal lies 6 meV per atom above another structure of this formula, one built by analogy with a form of Pr₃MoO₇, in space group P2_12_12_1.", "The ground state's band edges weren't searched for again with spin–orbit coupling, so its gap with that may be too wide.", "Without a U, the gap in r²SCAN of a compound with moments on an open d shell can be several times too narrow.", "By the formula's charges, its Ir has four 5d electrons, and in an octahedron spin–orbit coupling usually leaves such an ion with no moment (J = 0). So the real crystal may well have no moments on Ir, and no order of them. In our tests K₂OsBr₆ and Ba₂YIrO₆ kept their moments even with the coupling, though both are really non-magnetic (Warzanowski et al., doi:10.1103/PhysRevB.108.125120, 2023; and Hammerath et al., arXiv:1707.06027, 2017)."]}, "run_times": {"this_property": ["Our DFT code, r²SCAN single point with band energies, 9 runs (44 atoms, 160 k-points, spin-polarised): from 1.8 min (bands at 2 k-points) to 4.8 min (bands at 251 k-points) on 16 vCPUs (AMD EPYC), summing to 27 min.", "BoltzTraP2, band interpolation and Boltzmann transport (44 atoms, 16 bands, 524 irreducible k-points): 21 s on 4 vCPUs (Intel Xeon).", "Together these used 7.1 vCPU-hours."]}}